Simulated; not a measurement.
{"formula": "RbSnF3", "space_group": "Pmmn", "property": "spin–orbit splittings at the band edges", "method": {"name": "r²SCAN with spin–orbit coupling", "program": "our DFT code", "known_error": "In our tests on 11 semiconductors with no atom heavier than tellurium, r²SCAN's split-off energies were typically 5% under the measured ones (in Carrier and Wei, arXiv:cond-mat/0403409), while its gaps are usually too narrow, and its spin splittings have had only one test against measurement (Sakano et al., arXiv:1205.3005)."}, "notes": ["The bands, and so the gap, were made self-consistent with spin–orbit coupling, with no atom moved.", "The crystal has an inversion, which with time reversal keeps every level twofold, so no band's spins are split.", "Coordinates of k are in the reciprocal axes of the conventional cell.", "The remaining notes are on the crystal's structure and ground state.", "The gap of a halide in r²SCAN+rVV10 is typically 25 to 35% too narrow, by our tests."], "caution": "The crystal's structure or ground state is in some doubt; see the notes after the results.", "values": {"r²SCAN_gap_without_the_coupling_eV": 3.94, "r²SCAN_gap_with_the_coupling_eV": 3.93, "valence_top_at": "near k = (0.32, 0.01, 0.5)", "conduction_bottom_at": "zone-boundary point k = (0.5, 0.5, 0.5)", "valence_spin_splitting_meV": 0, "valence_spin_splitting_coefficient_α_eV_Å": 0, "conduction_spin_splitting_meV": 0, "conduction_spin_splitting_coefficient_α_eV_Å": 0}, "structure": {"origin_choice": 2, "cell": {"a": 4.34, "b": 6.101, "c": 7.818}, "sites": [["Rb", "2a", 0.25, 0.25, 0.124], ["Sn", "2a", 0.25, 0.25, 0.626], ["F", "2b", 0.25, 0.75, 0.302], ["F", "4e", 0.25, 0.0159, 0.8098]], "relaxed_in": "r²SCAN+rVV10", "starting_structure": "a calculated one from the Alexandria database"}, "ground_state": {"method": "r²SCAN+rVV10", "program": "our DFT code", "energy_above_hull_meV_per_atom": 17, "magnetic_order": "none"}, "repeats": [{"of": "a study of the band edges with spin–orbit coupling", "report": ["VASP calculated the crystal again in r²SCAN with spin–orbit coupling, self-consistently and with no atom moved. VASP's levels were taken at the k-points of our DFT code's edges. The bands without the coupling are our DFT code's.", "Band gap with the coupling: 3.94 eV, indirect, from a point near k = (0.32, 0.01, 0.5) to the zone-boundary point k = (0.5, 0.5, 0.5). Here k is in the reciprocal axes of the conventional cell.", "Without the coupling, neither edge is a threefold level that lies clear of the other bands, so no split-off energy is given.", "The crystal has an inversion, which with time reversal keeps every level twofold, so no band's spins are split."]}], "notes_on_the_results": {"notes": ["Without the coupling, neither edge is a threefold level that lies clear of the other bands, so no split-off energy is given.", "The remaining notes are on the crystal's structure and ground state.", "The crystal's relaxation moved far from the starting structure.", "The crystal's relaxation began in space group P2_1/m with 10 atoms in the primitive cell, and ended within 0.03 Å of the higher symmetry of space group Pmmn.", "Another structure of this formula, a measured one (COD 1562485) in space group P2_1/c, lies 11 meV per atom below the crystal."]}, "run_times": {"this_property": ["Our DFT code, r²SCAN single point, 2 runs (10 atoms): 7 s (54 k-points) and 32 s (200 k-points) on 4 vCPUs (Intel Xeon).", "Our DFT code, r²SCAN single point with band energies (10 atoms, 54 k-points, bands at 102 k-points): 10 s on 16 vCPUs (Intel Xeon).", "Our DFT code, r²SCAN single point with band energies, 3 runs (10 atoms, 54 k-points): from 10 s (bands at 10 k-points) to 19 s (bands at 26 k-points) on 4 vCPUs (Intel Xeon), summing to 43 s.", "Our DFT code, r²SCAN+SOC single point with band energies (10 atoms, 54 k-points, with a search for the band edges over many further k-points): 15 s on 16 vCPUs (Intel Xeon).", "Together these used 12 vCPU-minutes."]}}